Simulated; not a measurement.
{"formula": "Sr3Te2S", "space_group": "P-3m1", "property": "Seebeck coefficient against doping and temperature", "of": {"carriers": "holes"}, "method": {"name": "Boltzmann equation at a constant relaxation time, on r²SCAN's bands with spin–orbit coupling and without rVV10", "program": "The DFT code and BoltzTraP2 26.3.1", "known_error": "In our only tests with gaps over 1 eV in r²SCAN, on three oxides and TiCoSb, whose gaps reach 2.2 eV, it fell short of all 14 measured coefficients, typically by a third. Our checks add no k-points between the lines that a note describes, so a value can occasionally be off by several times what they show, above all where many bands cross near an edge, as in a supercell."}, "notes": ["Each mass is that of one parabolic band with as many holes and the same conductivity or Seebeck coefficient.", "The values without an axis are for grains of all orientations side by side.", "While one sign of carrier conducts, the coefficient depends on how the relaxation time changes with energy, and not on its length. The second set of values has scattering in proportion to the density of states, which in doped crystals missed measurements by more, nearly always falling short, and sometimes had the wrong sign.", "The highest power factor is sought among the dopings of 10¹⁷ to 10²¹ per cm³ that give the coefficient the carriers' own sign, and leave the Fermi level within 0.5 eV of the gap.", "Doping only moves the Fermi level in the static crystal's bands, which is crude at 10²¹ per cm³. Phonon drag and polarons are left out, and whether the crystal can be so doped or so heated isn't calculated.", "The remaining notes are on the crystal's structure and ground state.", "The gap in r²SCAN+rVV10 is typically 20 to 30% too narrow, by our tests.", "With spin–orbit coupling a gap in r²SCAN+rVV10 is usually too narrow, so it needn't be nearer the real one than the gap without."], "structure": {"cell": {"a": 4.55, "c": 11.216}, "sites": [["Sr", "1a", 0, 0, 0], ["Sr", "2d", "1/3", "2/3", 0.3537], ["Te", "2d", "1/3", "2/3", 0.8233], ["S", "1b", 0, 0, 0.5]], "relaxed_in": "r²SCAN+rVV10", "starting_structure": "a calculated one from the Open Quantum Materials Database"}, "values": {"net_doping_per_cm3": [1e+18, 1e+19, 1e+20, 1e+21], "seebeck_coefficient_microvolt_per_K": {"300 K": [405, 216, 80, 28], "600 K": [513, 318, 149, 55], "900 K": [582, 386, 204, 84]}, "seebeck_coefficient_with_scattering_by_density_of_states_microvolt_per_K": {"300 K": [342, 155, 25, 6], "600 K": [437, 242, 77, 9], "900 K": [499, 303, 123, 17]}, "seebeck_coefficient_by_axis_microvolt_per_K": {"a": {"300 K": [406, 218, 84, 28], "600 K": [517, 322, 153, 57], "900 K": [586, 390, 208, 87]}, "c": {"300 K": [398, 208, 52, 27], "600 K": [486, 290, 116, 37], "900 K": [549, 353, 172, 50]}}, "conductivity_over_relaxation_time_1e18_per_ohm_m_s": {"300 K": [0.054, 0.51, 3.9, 21], "600 K": [0.041, 0.4, 3.4, 21], "900 K": [0.033, 0.33, 3.0, 20]}, "conductivity_over_relaxation_time_by_axis_1e18_per_ohm_m_s": {"a": {"300 K": [0.069, 0.66, 5.1, 29], "600 K": [0.054, 0.53, 4.5, 28], "900 K": [0.045, 0.44, 4.0, 27]}, "c": {"300 K": [0.022, 0.21, 1.4, 5.6], "600 K": [0.015, 0.15, 1.1, 4.9], "900 K": [0.011, 0.1, 0.84, 4.2]}}, "undoped_seebeck_coefficient_microvolt_per_K": {"900 K": -442}, "undoped_seebeck_coefficient_with_scattering_by_density_of_states_microvolt_per_K": {"900 K": -112}, "undoped_seebeck_coefficient_by_axis_microvolt_per_K": {"a": {"900 K": -286}, "c": {"900 K": -904}}, "undoped_conductivity_over_relaxation_time_1e18_per_ohm_m_s": {"900 K": 9.7e-05}, "undoped_conductivity_over_relaxation_time_by_axis_1e18_per_ohm_m_s": {"a": {"900 K": 0.00011}, "c": {"900 K": 7.3e-05}}, "undoped_carriers_of_each_sign_per_cm3": {"900 K": 950000000000000.0}, "fermi_level_below_the_valence_band_top_eV": {"300 K": [-0.06, 0.01, 0.12, 0.4], "600 K": [-0.18, -0.06, 0.09, 0.39], "900 K": [-0.33, -0.15, 0.05, 0.37]}, "conductivity_mass_in_electron_masses": {"300 K": [0.53, 0.55, 0.73, 1.3], "600 K": [0.69, 0.7, 0.83, 1.4], "900 K": [0.85, 0.86, 0.95, 1.4]}, "seebeck_mass_in_electron_masses": {"300 K": [0.5, 0.51, 0.6, 0.93], "600 K": [0.58, 0.59, 0.65, 0.94], "900 K": [0.66, 0.67, 0.72, 0.98]}, "highest_power_factor_over_relaxation_time_1e10_W_per_m_K2_s": {"300 K": 2.8, "600 K": 7.5, "900 K": 14}, "doping_at_that_power_factor_per_cm3": {"300 K": 3e+19, "600 K": 1e+20, "900 K": 5e+20}, "seebeck_coefficient_at_that_power_factor_microvolt_per_K": {"300 K": 137, "600 K": 136, "900 K": 115}, "gap_of_these_bands_eV": 1.79}, "ground_state": {"method": "r²SCAN+rVV10", "program": "dft", "energy_above_hull_meV_per_atom": 37, "magnetic_order": "none"}, "notes_on_the_results": {"notes": ["The bands have a gap of 1.79 eV, against a gap of 2.04 eV without spin–orbit coupling.", "Within 0.3 eV of their top, the valence bands have maxima at Γ (one valley) and at Γ (one valley, 0.24 eV lower).", "The sums count the calculated bands' states within 1.2 eV of the band edges, with BoltzTraP2's limit on the Fermi function's argument (fd._FD_XMAX) set to 60. For the second set, our script finds the mean squared velocity at each energy in bins of 0.005 meV, on up to eight randomly shifted k-meshes.", "BoltzTraP2 interpolated the bands from 469 k-points that symmetry leaves distinct, and misses further points near the edges by about 1 meV. The crystal's lattice planes lie up to 11.2 Å apart, so each k-point near a band edge was put on a line of 12 across the zone, at right angles to those planes. As a check, the sums were repeated with lines of half as many, and with a Fourier series that is smoother from one line to the next, each time with other random shifts. That changes the given tables of Seebeck coefficients and conductivities by 1% or less, with a coefficient's size taken as at least 86 μV/K and at most 500.", "The undoped values hang on the gap, and the coefficient above all on the assumption that electrons and holes have the same relaxation time. At 900 K they hold only for a perfect crystal, since a real one's defects can outnumber so few carriers. At 300 and 600 K so few carriers cross the gap that they aren't given."]}, "run_times": {"this_property": ["r²SCAN single point, 2 runs (6 atoms): 7 s (50 k-points) and 9 s (243 k-points) on 4 vCPUs (AMD EPYC).", "r²SCAN single point with band energies, 2 runs (6 atoms, 50 k-points): 8 s (bands at 20 k-points) and 10 s (bands at 52 k-points) on 4 vCPUs (AMD EPYC).", "r²SCAN+SOC single point with band energies, 3 runs (6 atoms, 50 k-points): from 11 s (bands at 110 k-points) to 14 s (bands at 88 k-points) on 16 vCPUs, summing to 37 s.", "r²SCAN+SOC single point with band energies, 2 runs (6 atoms, 50 k-points, bands at 143 k-points): 93 s to 1.8 min each on 4 vCPUs (Intel Xeon).", "BoltzTraP2, band interpolation and Boltzmann transport, 3 runs (6 atoms, 7 bands): from 9 s to 10 s (both of those: 469 irreducible k-points) on 4 vCPUs (AMD EPYC), summing to 28 s.", "BoltzTraP2, band interpolation and search for valleys (6 atoms, 7 bands, 189 irreducible k-points): 3 s on 4 vCPUs (AMD EPYC).", "Together these used 27 vCPU-minutes."]}}